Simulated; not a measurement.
{"formula": "MgAl2Se4", "space_group": "I-42m", "property": "second-order optical susceptibility", "method": {"name": "r²SCAN perturbation theory to third order, for the electrons at low frequency with the ions held, on the structure from r²SCAN+rVV10", "program": "The DFT code, with our own scripts for the figures over directions", "known_error": "In our tests on 17 crystals with gaps over 1.5 eV in r²SCAN, a main entry was typically 15% from the one measured with infrared light and at worst 3 times it, in NaNO₂, and small entries were far rougher."}, "notes": ["The response has local fields but no excitons, and keeps r²SCAN's own gap, which is about 2.7 eV on its k-mesh, though a mesh can miss the band edges.", "d is half of χ⁽²⁾, in Voigt's notation with x, y and z along a, b and c. Symmetry, and Kleinman's at low frequency, gives the entries that aren't listed, and all change sign in the inverted crystal.", "A powder's d is Kurtz and Perry's root mean square over orientations, which ignores phase matching. The largest d is a size, without its sign.", "Miller's ratio is the powder's d over the cube of the mean linear susceptibility.", "The remaining notes are on the crystal's structure and ground state.", "The gap in r²SCAN+rVV10 is typically 20 to 30% too narrow, by our tests."], "caution": "The crystal's structure or ground state is in some doubt; see the notes after the results.", "values": {"powder_d_pm_per_V": 4.89, "largest_d_with_pump_and_harmonic_polarised_alike_pm_per_V": 6.68, "light_polarised_for_that_d": "at θ = 55° from z and φ = 45° from x", "d_pm_per_V": {"d14": -5.78}, "refractive_indices_for_light_polarised": {"across c": 2.262, "along c": 2.189}, "miller_ratio_pm_per_V": 0.076}, "structure": {"cell": {"a": 5.442, "c": 11.75}, "sites": [["Mg", "2a", 0, 0, 0], ["Al", "4d", 0, 0.5, 0.25], ["Se", "8i", 0.231, 0.231, 0.3725]], "relaxed_in": "r²SCAN+rVV10", "starting_structure": "a calculated one from the Alexandria database"}, "ground_state": {"method": "r²SCAN+rVV10", "program": "dft", "energy_above_hull_meV_per_atom": 18, "magnetic_order": "none"}, "notes_on_the_results": {"notes": ["The remaining notes are on the crystal's structure and ground state.", "The crystal lies 18 meV per atom above another structure of this formula, one built by analogy with a form of ZnAl₂Se₄, in space group I-4."]}, "run_times": {"this_property": ["r²SCAN DFPT Raman tensors and χ⁽²⁾ with their ground state (7 atoms, 5×5×5 k-mesh, 6×6×6 k-mesh for the density and further k-points of its own for the field's response): 2.4 min on 16 vCPUs (Intel Xeon)."]}}